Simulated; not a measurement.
{"formula": "SiC", "space_group": "P3m1", "property": "point defect", "of": {"defect": "C vacancy", "site": ["C", "1a", 0, 0, 0.4751]}, "method": {"name": "DD-RSH-CAM supercell at one k-point, with the atoms held where r²SCAN left them after a search in PBEsol, and corrected for its size", "program": "VASP 6.6.1, with our DFT code for the band gap and the permittivities, and pydefect 0.10.1 for the correction", "known_error": "Seven anion vacancies' levels were 0.2 eV from measured ones on average."}, "notes": ["The exact exchange is cut off at 7.6 Å, the radius of a sphere of the supercell's volume, but the nearest images lie only 9.2 Å apart. A bond's or an ion's electrons spread over an Å or two, so they partly exchange with their own copies, which lowers the valence band, and can put a level in DD-RSH-CAM too high in the gap by perhaps 0.2 eV.", "The remaining notes are on the crystal's structure and ground state.", "The gap in r²SCAN is typically 20 to 30% too narrow, by our tests."], "caution": "Some of these results are doubtful; see the notes after them.", "structure": {"cell": {"a": 3.078, "c": 25.182}, "sites": [["Si", "1a", 0, 0, 0], ["Si", "1a", 0, 0, 0.2001], ["Si", "1a", 0, 0, 0.4001], ["Si", "1a", 0, 0, 0.6002], ["Si", "1b", "1/3", "2/3", 0.1001], ["Si", "1b", "1/3", "2/3", 0.5002], ["Si", "1b", "1/3", "2/3", 0.8001], ["Si", "1c", "2/3", "1/3", 0.3001], ["Si", "1c", "2/3", "1/3", 0.7], ["Si", "1c", "2/3", "1/3", 0.9001], ["C", "1a", 0, 0, 0.075], ["C", "1a", 0, 0, 0.275], ["C", "1a", 0, 0, 0.4751], ["C", "1a", 0, 0, 0.6752], ["C", "1b", "1/3", "2/3", 0.1753], ["C", "1b", "1/3", "2/3", 0.5754], ["C", "1b", "1/3", "2/3", 0.8753], ["C", "1c", "2/3", "1/3", 0.3753], ["C", "1c", "2/3", "1/3", 0.775], ["C", "1c", "2/3", "1/3", 0.9751]], "relaxed_in": "r²SCAN", "starting_structure": "a measured one from the Crystallography Open Database"}, "values": {"stable_charges": null, "transition_levels": null}, "ground_state": {"method": "r²SCAN", "program": "our DFT code", "energy_above_hull_meV_per_atom": 0, "magnetic_order": "none"}, "notes_on_the_results": {"notes": ["Charges from +4 to −2 were calculated, in a supercell of 180 atoms whose images lie 9.2 Å apart. There, at one mean-value k-point, away from Γ, VASP relaxed 20 defect structures with PBEsol, and then, with r²SCAN, the best at each charge that the defect held. A relaxation stops, often at its first step in the second functional, once it is predicted to gain under 4 meV more in the first or 8 meV in the second, and that gain is counted. One that runs out of steps may have up to 50 meV left. The size correction (after Kumagai and Oba) uses a static permittivity of 9.8 to 10.3 by axis. Of three sites it is on the one that is lowest at a charge of +4, by 0.08 and 0.20 eV in PBEsol. Its other charges were started only there, and on another site its levels may differ. Of the ten sites that C has, only three were calculated.", "VASP then ran DD-RSH-CAM on five of the defect's structures and on the perfect cell, with the atoms held. Those are the states that were stable in r²SCAN or might become so, and the hybrid hasn't tested any other charge. The valence-band top is the perfect cell's highest level, moved by r²SCAN's step from its k-point to the true top, and the gap of 3.1 eV is DD-RSH-CAM's by our DFT code. DD-RSH-CAM's share of exact exchange falls from 100% at short range to 15% at long range, which is the inverse of the crystal's electronic permittivity, and is half way between at 0.3 Å.", "Its levels in DD-RSH-CAM aren't settled, since the exact exchange reaches too far for a supercell of this shape.", "Counting from the valence-band top, the study from r²SCAN's energies, in HSE06's gap of 2.9 eV, has (+2/+1) at 1.69 eV; (+1/0) at 2.02 eV; (0/−1) at 2.78 eV; (−1/−2) at 2.87 eV. That puts (+2/+1) 1.22 eV, (+1/0) 0.88 eV, (0/−1) 0.12 eV and (−1/−2) 0.03 eV below HSE06's conduction-band bottom.", "These further numbers aren't settled. By DD-RSH-CAM's own states, at +2, +1, 0, −1 and −2, (+2/+1) lies 1.23 eV below the conduction-band bottom, (+1/0) lies 1.01 eV below the conduction-band bottom, (0/−1) lies 0.12 eV below the conduction-band bottom and (−1/−2) lies 0.05 eV below the conduction-band bottom.", "The remaining notes are on the crystal's structure and ground state.", "Another structure of this formula is level with the crystal within the error of its estimate. The estimate rests on a stored DFT result in VASP's r²SCAN, shifted by a fit to the scale of our DFT code's r²SCAN. Only the shift depends on a structure that a learned potential relaxed."]}, "run_times": {"this_property": ["Our DFT code, r²SCAN DFPT permittivity and Born charges with their ground state (20 atoms, 64 k-points, further k-points of its own for the field's response): 38 s on 16 vCPUs (AMD EPYC).", "Our DFT code, RPA@r²SCAN dielectric matrix at one q-point with its ground state (20 atoms, 9 k-points, 862 empty bands, 150 eV screening cutoff): 17 s on 16 vCPUs (AMD EPYC).", "Our DFT code, DD-RSH-CAM single point (20 atoms, 64 k-points): 38 s on 16 vCPUs (AMD EPYC).", "Our DFT code, r²SCAN single point (20 atoms, 64 k-points): 9 s on 4 vCPUs (AMD EPYC 7R13).", "Our DFT code, HSE06 single point (20 atoms, 64 k-points): 28 s on 16 vCPUs (AMD EPYC).", "Our DFT code, r²SCAN single point with band energies (20 atoms, 144 k-points, bands at 4 k-points): 10 s on 4 vCPUs (Intel Xeon 6975P-C).", "Our DFT code, r²SCAN DFPT Γ-point phonons, permittivity and Born charges with their ground state (20 atoms, 64 k-points, further k-points of its own for the field's response): 5 s on one H100 GPU.", "pydefect, finite-size charge corrections, 25 runs: 2 to 5 s each on 4 vCPUs, summing to 92 s.", "Its runs, timed or not, include those on the perfect crystal, and the semilocal search for the defect's structures."]}}